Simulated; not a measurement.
{"formula": "Ta3N5", "space_group": "Cmcm", "property": "relaxed structure and ground state", "method": {"name": "optB86b-vdW", "program": "VASP 6.6.1", "in_general": "The crystal is relaxed with density functional theory in VASP, a plane-wave PAW code, using optB86b-vdW, a nonlocal van der Waals functional, with spin. DFT starts from a learned potential's guess (PET-MAD or PET-OMat) where that lies near the starting structure, and from the starting structure too where the guess goes far. A few collinear magnetic orders are tried wherever a moment survives, and the relaxation keeps the starting symmetry unless such an order lowers it. All this is at 0 K, for perfectly ordered crystals, without zero-point energy, spin–orbit coupling or a Hubbard U. VASP gives the energies, forces and stresses, and our own optimiser moves the atoms and the cell, with the stress corrected for the finite cutoff."}, "structure": {"cell": {"a": 3.891, "b": 10.271, "c": 10.291}, "sites": [["Ta", "4c", 0, 0.1982, 0.25], ["Ta", "8f", 0, 0.1334, 0.5597], ["N", "4c", 0, 0.7637, 0.25], ["N", "8f", 0, 0.0471, 0.1197], ["N", "8f", 0, 0.3088, 0.0734]], "relaxed_in": "optB86b-vdW", "starting_structure": "a measured one from the Crystallography Open Database", "before_relaxation": {"space_group": "Cmcm", "cell": {"a": 3.886, "b": 10.212, "c": 10.262}, "sites": [["Ta", "4c", 0, 0.1971, 0.25], ["Ta", "8f", 0, 0.1346, 0.5591], ["N", "4c", 0, 0.7632, 0.25], ["N", "8f", 0, 0.047, 0.1195], ["N", "8f", 0, 0.3086, 0.0738]]}}, "values": {"volume_Å3_per_atom": 12.85, "density_g_per_cm3": 9.9, "formation_energy_eV_per_atom": -1.197, "band_gap_eV": 1.21, "least_direct_gap_eV": 1.46, "magnetic_order": "none"}, "measured": ["Measured at 16 K: a = 3.886 Å, b = 10.212 Å and c = 10.262 Å (Acta Crystallographica C 47, 2291, 1991; COD 1005006). The relaxed volume is 1.0% larger. In the measured cell, the relaxed fractional coordinates put every atom within 0.02 Å of its measured place."], "notes_on_the_results": {"notes": ["Relaxed Ta₃N₅: space group Cmcm, 16 atoms in the primitive cell, 12.85 Å³ per atom, 9.90 g/cm³", "Neighbours: Ta1 has 6 N (2 at 2.05, 2 at 2.06 and 2 at 2.14 Å) and 6 Ta at 3.26 Å. Ta2 has 6 N at 1.95 to 2.26 Å and 6 Ta (1 at 3.00, 3 at 3.26 and 2 at 3.32 Å). N1 has 4 Ta (2 at 2.06 and 2 at 2.23 Å). N2 has 3 Ta (1 at 1.95 and 2 at 2.05 Å). N3 has 4 Ta (2 at 2.04, 1 at 2.14 and 1 at 2.26 Å).", "Formation energy: −1.197 eV per atom, from bcc Ta (space group Im-3m) and N₂ molecules.", "Magnetism: no moments survive from a start with parallel spins.", "Band gap (optB86b-vdW): 1.21 eV, indirect, from a point near k = (0.28, 0, 0) to the zone-boundary point k = (0, 1, 0). The least direct gap is 1.46 eV, at a point near k = (0, 0.5, 0). Here k is in the reciprocal axes of the conventional cell."]}, "run_times": {"this_calculation": ["VASP, optB86b-vdW single point, 2 runs (16 atoms): 41 s (24 k-points, spin-polarised, light settings) and 82 s (96 k-points) on 32 vCPUs (AMD EPYC).", "The learned potential PET-OMat, finite-difference Hessian to precondition DFT's relaxation (16 atoms): 6 s on 4 vCPUs (AMD EPYC).", "VASP, optB86b-vdW relaxation (16 atoms, 24 k-points, 3 steps): 92 s on 32 vCPUs (AMD EPYC).", "VASP, optB86b-vdW single point with band energies (16 atoms, 48 k-points, bands at 117 k-points): 2.2 min on 32 vCPUs (AMD EPYC).", "Together these used 3.1 vCPU-hours."]}}